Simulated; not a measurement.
{"formula": "RbK2CeF8", "space_group": "I-4m2", "property": "band gap", "method": {"name": "HSE06, without phonons or spin–orbit coupling", "program": "dft", "known_error": "We have no test on such magnets, and in our tests on 44 magnetic insulators of 3d metals HSE06 missed the measured gap by 0.7 eV on average."}, "notes": ["The least direct gap is taken within one spin.", "Coordinates of k are in the reciprocal axes of the conventional cell.", "The remaining notes are on the crystal's structure and ground state.", "r²SCAN leaves the 4f electron of trivalent Ce at the Fermi level, which can make an insulator a metal. A partly filled 4f shell has several states in r²SCAN, and a calculation can end in one that is up to 0.1 eV per atom above the lowest.", "Without a U, r²SCAN can turn an insulating oxide or halide with moments into a metal.", "r²SCAN can give a metal moments that are too large, or that the real one lacks, and can choose the wrong order."], "caution": "The crystal's structure or ground state is in some doubt; see the notes after the results.", "values": {"band_gap_eV": 0.2, "gap_type": "indirect", "valence_top_at": "Γ", "conduction_bottom_at": "zone-boundary point k = (0.5, 0.5, 0.5)", "least_direct_gap_eV": 0.42, "least_direct_gap_at": "Γ", "sizes_of_the_largest_moments_within_atomic_spheres_μB": {"F": 0.14}}, "structure": {"cell": {"a": 5.959, "c": 12.38}, "sites": [["Rb", "2a", 0, 0, 0], ["K", "2b", 0, 0, 0.5], ["K", "2c", 0, 0.5, 0.25], ["Ce", "2d", 0, 0.5, 0.75], ["F", "16j", 0.214, 0.2772, 0.6426]], "relaxed_in": "r²SCAN", "starting_structure": "a calculated one from the Alexandria database"}, "ground_state": {"method": "r²SCAN", "program": "dft", "energy_above_hull_meV_per_atom": 63, "band_gap_eV": 0.0, "magnetic_order": "ferromagnetic", "kind_of_order_is_decided_in_this_method": false}, "notes_on_the_results": {"notes": ["Both edges belong to the minority spin.", "The remaining notes are on the crystal's structure and ground state.", "The magnetic order is undecided, since a rougher run with opposed spins, which are slight within the atomic spheres, ended near or below parallel spins and wasn't followed up.", "The ground state's Fermi level lies about 0.2 eV below a gap of about 2.9 eV, with 1 hole between them for every 12 atoms."]}, "run_times": {"this_property": ["HSE06 single point with band energies, 2 runs (12 atoms, 75 k-points, spin-polarised): 2.7 min (bands at 4 k-points) and 4.8 min (bands at 3 k-points) on 16 vCPUs (Intel Xeon).", "PBEsol+U single point (12 atoms, 16 k-points, spin-polarised): 12 s on 4 vCPUs (Intel Xeon).", "HSE06 single point (12 atoms, 75 k-points, spin-polarised): 2.0 min on 16 vCPUs (Intel Xeon).", "Together these used 2.6 vCPU-hours."]}}